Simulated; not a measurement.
{"formula": "RbCu3S2", "space_group": "C2/m", "property": "orbital make-up of the electronic states", "method": {"name": "r²SCAN, with Löwdin's projections of the states", "program": "our DFT code", "known_error": "In our tests on 61 crystals, our DFT code and VASP agreed within 0.05 eV on a centre and 1 point on a share nine times in ten, but another choice of orbitals often changes a share by 10 to 60% of itself, and typically moves a centre by 0.1 eV, or by 0.3 for an early metal's d and 0.7 for a metal's p."}, "notes": ["Our DFT code projects the states on free atoms' orbitals, made orthogonal by Löwdin's method, and our own script averages over energy, so counts and shares are approximate.", "A shell's centre is the mean energy of the middle 80% of its filled states, over all its element's atoms, and its marks are the means around their 10% and 90% points. Its count includes its share of the bonds, so a formally empty shell has one too.", "Energies are from the valence-band top, and states are counted down to −12 eV, or −17 for Rb 4p and S 3p. A shell may have gaps between its marks, so its centre is a mean and needn't be a level. Weight in a distant band can pull a mark far out, and the centre too.", "The shares of the highest filled and the lowest empty state are means over any states that are degenerate with them. Those within 0.3 eV can differ, since a flatter band nearby can outweigh that state.", "These states are calculated without spin–orbit coupling, which would split Rb 4p.", "The remaining notes are on the crystal's structure and ground state.", "A real form can lie above another if it is made at high pressure or temperature. DFT can also misrank two forms, as r²SCAN puts rutile above anatase, and hcp Co above bcc.", "r²SCAN puts Cu's and Ag's filled d levels too high, so such a compound's gap is typically 0.6 to 1.1 eV too narrow, and can close."], "caution": "Some of these results are doubtful; see the notes after them.", "structure": {"cell": {"a": 14.586, "b": 3.889, "c": 8.481, "beta": 111.84}, "sites": [["Rb", "4i", 0.1352, 0, 0.0428], ["Cu", "4i", 0.0645, 0, 0.4123], ["Cu", "4i", 0.3098, 0, 0.576], ["Cu", "4i", 0.4077, 0, 0.367], ["S", "4i", 0.1903, 0, 0.6791], ["S", "4i", 0.4749, 0, 0.75]], "relaxed_in": "r²SCAN", "starting_structure": "a calculated one from the Materials Project"}, "values": {"filled_shells": {"Rb 4p": {"electrons_per_atom": 6.0, "centre_eV": -12.1, "lower_mark_eV": -12.4, "upper_mark_eV": -11.9}, "Cu 3d": {"electrons_per_atom": 9.8, "centre_eV": -2.59, "lower_mark_eV": -4.3, "upper_mark_eV": -1.3}, "S 3p": {"electrons_per_atom": 5.1, "centre_eV": -4.19, "lower_mark_eV": -6.3, "upper_mark_eV": -0.9}}, "shares_within_0.3_eV_of_the_valence_band_top_percent": {"Cu 3d": 50, "S 3p": 47, "the rest": 3}, "shares_within_0.3_eV_of_the_conduction_band_bottom_percent": {"S 3p": 17, "Cu 3d": 12, "the rest": 71}, "shares_of_the_highest_filled_state_percent": {"S 3p": 54, "Cu 3d": 45, "the rest": 1}, "shares_of_the_lowest_empty_state_percent": {"Cu 3d": 13, "S 3p": 10, "the rest": 77}}, "ground_state": {"method": "r²SCAN", "program": "our DFT code", "energy_above_hull_meV_per_atom": 39, "magnetic_order": "none"}, "notes_on_the_results": {"notes": ["The highest energy at which Rb 4p holds most of the states is −11.88 eV, and the next band begins 5.15 eV above that.", "The rest of the states lies in shells that aren't named, such as most elements' outer s, or in no orbital, as between the atoms. At the conduction-band bottom it is so large that the named shells are a poor description. Most metals' empty p shells aren't projected on, so their neighbours' counts and shares take in part of that weight.", "The remaining notes are on the crystal's structure and ground state.", "The crystal lies 39 meV per atom above another structure of this formula, one built by analogy with a form of CsCu₃S₂, in space group P-3m1."]}, "run_times": {"this_property": ["Our DFT code, r²SCAN single point with density of states (12 atoms, 256 k-points, 1,575-point k-mesh for the density of states): 44 s on 16 vCPUs (AMD EPYC)."]}}